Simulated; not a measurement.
{"formula": "SrRhZnSi2", "space_group": "I-4m2", "property": "plasma frequency and Fermi velocity", "method": {"name": "r²SCAN", "program": "The DFT code and BoltzTraP2 26.3.1", "known_error": "In our tests on 28 metals, its plasma frequencies missed the measured ones by 13% in the median and were mostly too high, most of all in the magnets Fe and FeSn, at 1.7 and 2.6 times the measured."}, "notes": ["BoltzTraP2 interpolated the bands from 525 irreducible k-points. The sums over the Fermi surface are at 300 K, without spin–orbit coupling. The plasma frequency is Drude's, unscreened. All electrons are taken to have one mean free path λ, which isn't calculated. Correlations that make electrons heavier are left out."], "structure": {"cell": {"a": 4.193, "c": 10.265}, "sites": [["Sr", "2a", 0, 0, 0], ["Rh", "2c", 0, 0.5, 0.25], ["Zn", "2d", 0, 0.5, 0.75], ["Si", "4e", 0, 0, 0.3768]], "relaxed_in": "r²SCAN", "starting_structure": "a calculated one from the Open Quantum Materials Database"}, "values": {"plasma_frequency_eV": 4.79, "rms_fermi_velocity_1e5_m_per_s": 5.51, "resistivity_times_mean_free_path_1e-16_ohm_m2": 12.5, "lowest_plasma_frequency_eV": 4.77, "highest_plasma_frequency_eV": 4.84, "resistivity_times_mean_free_path_along_best_axis_1e-16_ohm_m2": 12.2, "resistivity_times_mean_free_path_along_worst_axis_1e-16_ohm_m2": 13.2}, "ground_state": {"method": "r²SCAN", "program": "dft", "energy_above_hull_meV_per_atom": 97, "magnetic_order": "none"}, "notes_on_the_results": {"notes": ["The plasma frequency is 4.77 eV in the ab plane and 4.84 along c, with a root mean square of 4.79. On their own k-mesh, these sums have 0.52 states per eV and atom at the Fermi level.", "The resistivity times λ is 12.2 × 10⁻¹⁶ Ω m² in the ab plane and 13.2 along c, with a harmonic mean of 12.5."]}, "run_times": {"this_property": ["r²SCAN single point with band energies, 4 runs (5 atoms, 512 k-points): from 7 s (bands at 89 k-points) to 47 s (bands at 320 k-points) on 4 vCPUs, summing to 2.2 min.", "r²SCAN single point with band energies (5 atoms, 512 k-points, bands at 525 k-points): 16 s on 16 vCPUs (Intel Xeon).", "BoltzTraP2, band interpolation and Boltzmann transport, 3 runs (5 atoms, 4 bands): from 8 s (89 irreducible k-points) to 9 s (210 irreducible k-points) on 4 vCPUs (AMD EPYC), summing to 25 s.", "Together these used 15 vCPU-minutes."]}}